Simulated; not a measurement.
{"fragment": "Mo(C2H5)Cl3", "formula": "MoC2H5Cl3", "face": "Mo(110)", "about": "Part of a network of reactions for the thermal atomic layer deposition of Mo on itself. The slab was cut from the crystal at rev-vdW-DF2's lattice (a = 3.149 Å), and is 6.7 Å thick, with its lowest 50% of atoms held. In rev-vdW-DF2's tests of this slab with Cl, CO and an adatom, a finer k-mesh than the energies' moved an energy of adsorption by up to 0.03 eV (1.5%), a wider cell (where the site was the same) by 0.02 eV (0.8%), and more held layers by 0.02 eV (0.9%), where the percentages are of those energies' mean size. ", "method": "Plane-wave PAW DFT. rev-vdW-DF2 made the structures and vibrations, from starts that learned potentials proposed, and r²SCAN+rVV10, optB88-vdW and RPBE are single points on those structures. optB88-vdW is close kin to rev-vdW-DF2, so their agreement shows little, and RPBE has no dispersion, so it binds large fragments too weakly. A star marks what is adsorbed. Each fragment is alone in its cell on a clean face, where a film that grows is crowded and rough. Energies are electronic, with no zero-point energy unless they say so. The slab is Mo64, with its lowest 32 atoms held, in a cell of 1.12 nm² by 25 Å, with a dipole correction. Its k-mesh is 2×2 shifted for structures and 3×3 for energies, which are extrapolated from a Gaussian smearing of 0.2 eV. Each energy had a search for lower electronic states. rev-vdW-DF2's also tested for a magnet, and the other methods have spin only where it found one. Free molecules and solids were relaxed in rev-vdW-DF2 too, in cells and meshes of their own, and each method has one cutoff for them and the slab. Atoms count as bonded within 1.22 times the sum of their covalent radii plus 0.1 Å, and hollows of different stacking aren't told apart. Wavenumbers are with the slab held still, so by the reduced mass the stretch of a bond to one of its atoms is too low, by up to about half where that atom is much the lighter.", "search": "The learned potential PET-MAD relaxed 112 starts, which were made by docking it at random sites. It then tried 96 changes to the lowest. Another learned potential relaxed 144 more starts. DFT relaxed 5 of the proposed structures.", "known_errors": ["Against 9 binding energies of H, O and small molecules on Ru, Rh and Ir, derived from measurements, the mean absolute error was 0.33 eV (29% of the mean size) in rev-vdW-DF2, 0.49 (43%) in r²SCAN+rVV10, 0.33 (29%) in optB88-vdW and 0.29 (25%) in RPBE. In rev-vdW-DF2, all of them were too strong. RPBE's error is mostly that of NH₃ and two alkanes, which it binds too weakly or not at all. In rev-vdW-DF2, 7 differences between them of over 0.2 eV (0.61 on average) were 25% off, and 100% had the right sign. So rev-vdW-DF2 missed our pass mark (0.2 eV and 25%, with differences under 50% off and 85% right in sign). Trends between faces are barely tested. No measured case had a halogen, a precursor or a large ligand, or was on Mo or a compound.", "In all 26 whole reactions that were checked against tabulated enthalpies (of metal halides, carbonyls and RuO₄), all four methods put the way from the gaseous precursor to the film too far uphill, by a mean 1.6 to 1.9 eV a molecule (47% to 57% of the mean size). Their spread doesn't show this error, and how it's shared among the steps is unknown.", "A random 75 early fragments were searched again, about three times as hard and from another seed. In rev-vdW-DF2 that found a state over 0.1 eV lower (3% of a mean formation energy) in 6 of them, by at most 0.8 eV. The larger ones among them had had about 50 to 65 starts on PET-MAD, where later ones have 112."], "first_starts_that_became_something_else_on_PET-MAD": {"Mo(C2H5)Cl* + 2 Cl*": 30, "Mo(C2H5)Cl2* + Cl*": 21, "Mo(C2H5)* + 3 Cl*": 1}, "formation_energy_eV": {"reaction": "Mo(solid) + 2 CH4(g) + 3 HCl(g) → Mo(C2H5)Cl3* + 3 H2(g)", "rev-vdW-DF2": -3.66, "r²SCAN+rVV10": -3.97, "optB88-vdW": -3.83, "RPBE": -1.47, "range": "2.50 eV, 77% of their mean size (0.31 eV without RPBE)", "signs": "agree"}, "in_rev-vdW-DF2": {"bonded": "Mo to 4 Mo; C to 1 Mo; H to 1 Mo; Cl to 1 Mo (×2); Cl to 3 Mo", "bonds_to_the_slab_Å": {"Mo1–Mo(s)": [2.54, 2.56, 3.0, 3.04], "C2–Mo(s)": [2.39], "H3–Mo(s)": [2.0], "Cl9–Mo(s)": [2.52], "Cl10–Mo(s)": [2.54], "Cl11–Mo(s)": [2.51, 2.61, 2.62]}, "own_bonds_Å": {"Mo1–C2": 2.18, "C2–H3": 1.18, "C2–C5": 1.53, "Mo1–Cl9": 2.39, "Mo1–Cl10": 2.43}, "bader_charge_e": -1.43, "bader_charges_e": {"Mo1": 0.77, "C2": -0.38, "C5": 0.02, "Cl9": -0.58, "Cl10": -0.59, "Cl11": -0.61}, "work_function_eV": {"clean": 4.84, "with_it": 4.41}, "d_band_centre_of_the_bonded_atoms_when_clean_eV": -0.21, "largest_move_of_a_slab_atom_Å": 0.17, "wavenumbers_cm-1": "33 70 73 100 114 137 146 157 166 175 189 217 224 241 267 303 315 450 615 911 961 972 1138 1215 1348 1367 1416 1426 2045 2906 2922 2966 2981", "poses_and_their_eV_above_it_on_the_structures_mesh": [["Mo to 4 Mo; C to 1 Mo; H to 1 Mo; Cl to 1 Mo (×2); Cl to 3 Mo", 0.0], ["Mo to 3 Mo; C to 1 Mo; Cl to 3 Mo (×2); Cl to 2 Mo", 0.02], ["Mo to 3 Mo; C to 1 Mo; H to 1 Mo; Cl to 3 Mo (×2); Cl to 2 Mo", 0.08], ["Mo to 4 Mo; C to 1 Mo; H to 1 Mo; Cl to 1 Mo; Cl to 3 Mo (×2)", 0.14]], "structure_Å": "Mo1 0.00 0.00 2.08; C2 -1.52 -1.50 2.50; H3 -2.11 -2.09 1.66; H4 -2.34 -0.92 2.95; C5 -1.03 -2.59 3.46; H6 -0.56 -2.15 4.35; H7 -1.88 -3.21 3.80; H8 -0.29 -3.25 2.98; Cl9 1.94 -1.29 2.62; Cl10 -1.75 1.60 2.60; Cl11 2.32 2.07 1.98; Mo(s) -1.00 -1.38 0.17; Mo(s) -1.93 1.25 0.09; Mo(s) 1.76 -1.41 0.10; Mo(s) 0.81 1.24 0.02; Mo(s) 2.59 3.80 0.02; Mo(s) 3.62 1.17 0.03"}, "run_times": ["a search for a fragment's poses with the learned potential PET-MAD (75 atoms): 387 s on 16 vCPUs (AMD EPYC).", "relaxations with a learned potential, and not DFT (75 atoms): 37 s on one shared H100.", "rev-vdW-DF2 relaxation of a slab, 6 runs (64 to 75 atoms): 29 to 662 s each on 16 vCPUs (AMD EPYC, Intel Xeon).", "rev-vdW-DF2 single point on a slab, with a search for lower electronic states, 4 runs (64 to 75 atoms): 20 to 385 s each on 16 vCPUs (AMD EPYC).", "r²SCAN+rVV10 single point on a slab, with a search for lower electronic states, 2 runs (64 to 75 atoms): 166 to 313 s each on 16 vCPUs (AMD EPYC, Intel Xeon).", "optB88-vdW single point on a slab, with a search for lower electronic states, 2 runs (64 to 75 atoms): 41 to 197 s each on 16 vCPUs (AMD EPYC, Intel Xeon).", "RPBE single point on a slab, with a search for lower electronic states, 2 runs (64 to 75 atoms): 41 to 45 s each on 16 vCPUs (AMD EPYC).", "rev-vdW-DF2 force constants of an adsorbate by finite differences in the DFT code, 2 runs (75 atoms): 601 to 1,092 s each on 16 vCPUs (AMD EPYC, Intel Xeon)."]}